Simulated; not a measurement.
{"formula": "CoTiO3", "space_group": "R-3", "property": "relaxed structure and ground state", "method": {"name": "vdW-DF-cx", "program": "VASP 6.6.1", "in_general": "The crystal is relaxed with density functional theory in VASP, a plane-wave PAW code, using vdW-DF-cx, a nonlocal van der Waals functional, with spin. DFT starts from a learned potential's guess (PET-MAD or PET-OMat) where that lies near the starting structure, and from the starting structure too where the guess goes far. A few collinear magnetic orders are tried wherever a moment survives, and the relaxation keeps the starting symmetry unless such an order lowers it. All this is at 0 K, for perfectly ordered crystals, without zero-point energy, spin–orbit coupling or a Hubbard U. VASP gives the energies, forces and stresses, and our own optimiser moves the atoms and the cell, with the stress corrected for the finite cutoff.", "caveats": ["This functional's exchange is a GGA's, which makes a magnetic insulator's gap far too narrow, or closes it. In our test rev-vdW-DF2 gave NiCl₂ 1.0 eV, where HSE06 gave 4.2.", "The ground state's runs didn't search the filling of the open d or f shell, so a state of lower energy, perhaps with a gap, may have been missed."]}, "notes": ["This functional's exchange is a GGA's, which makes a magnetic insulator's gap far too narrow, or closes it. In our test rev-vdW-DF2 gave NiCl₂ 1.0 eV, where HSE06 gave 4.2."], "structure": {"cell": {"a": 5.004, "c": 13.836}, "sites": [["Co", "6c", 0, 0, 0.1497], ["Ti", "6c", 0, 0, 0.3542], ["O", "18f", 0.0183, 0.3639, 0.9198]], "relaxed_in": "vdW-DF-cx", "starting_structure": "a measured one from the Crystallography Open Database", "before_relaxation": {"space_group": "R-3", "cell": {"a": 5.065, "c": 13.92}, "sites": [["Co", "6c", 0, 0, 0.1451], ["Ti", "6c", 0, 0, 0.3535], ["O", "18f", 0.0203, 0.3777, 0.9217]]}}, "values": {"volume_Å3_per_atom": 10.0, "density_g_per_cm3": 5.14, "formation_energy_eV_per_atom": -2.193, "band_gap_eV": 0.0, "magnetic_order": "antiferromagnetic", "net_spin_moment_μB_per_formula_unit": 0.0, "largest_atomic_spin_moment_μB": 2.41}, "measured": ["Measured at an unlisted temperature: a = 5.065 Å and c = 13.920 Å (Newnham et al., Acta Crystallographica 17, 240, 1964; COD 2310633). The relaxed volume is 3.0% smaller. In the measured cell, the relaxed fractional coordinates put every atom within 0.08 Å of its measured place."], "notes_on_the_results": {"notes": ["Relaxed CoTiO₃: space group R-3, 10 atoms in the primitive cell, 10.00 Å³ per atom, 5.14 g/cm³", "Neighbours: Co has 6 O (3 at 2.02 and 3 at 2.11 Å) [CoO₆ octahedron, angles 79 to 99°]. Ti has 6 O (3 at 1.88 and 3 at 2.08 Å) [TiO₆ octahedron, uneven bonds, angles 80 to 102°]. O has 2 Ti at 1.88 and 2.08 Å and 2 Co at 2.02 and 2.11 Å. The shortest Co–Ti distance is 2.83 Å, Co–Co 2.93 Å and Ti–Ti 2.95 Å.", "Formation energy: −2.193 eV per atom, from ferromagnetic hcp Co (space group P6_3/mmc), ω-Ti (space group P6/mmm; vdW-DF-cx puts this form 14 meV per atom lower than hcp Ti) and O₂ molecules.", "Magnetism: undecided, since the lowest states are too close to rank with confidence. One has a net moment of 3.0 μB per formula unit, and the results here are for another, which is antiferromagnetic, with no net moment. Spins are parallel out to 2.93 Å, and opposed in all of the Co–Co pairs at 4.14 Å and in none at 5.00 Å. The spins form alternating (001) layers, 4.6 Å apart. The moments within atomic spheres, whose radii are about 0.4 of each atom's shortest bond and so grow with it, are Co ±2.41, Ti ±0.06, O ±0.09 μB.", "This is the lowest state found from 14 collinear starts. On the structure relaxed from parallel spins, rougher runs with fewer k-points give the states these energies in meV per Co, by the share of Co–Co pairs that are opposed: this order (none at 2.93 Å and all at 4.14 Å), −4.6; parallel, 0; 1/6 at 2.93 Å and all at 4.14 Å, +14.3; 1/3 at 2.93 Å and none at 4.14 Å, +32; all at 2.93 Å and all at 4.14 Å, +118. With the full k-points, and relaxed only where that promised a gain, this state lies 4.6 meV per Co below parallel spins. Relaxing this order promised next to no gain, so its structure is the one to which the parallel start relaxed. The list leaves out further states, from +33 up.", "The Co ions lie on a symmetry axis with their d level partly filled. Uniform strains that split it led to no clearly lower state, but no run started from a Jahn–Teller distortion that alternates from ion to ion. So vdW-DF-cx could have missed a gap that needs such a distortion, or an order of the orbitals or charges.", "Band gap (vdW-DF-cx): none, so it is a metal. The density of states at the Fermi level, averaged over about 0.1 eV, is 0.57 per eV per atom."]}, "run_times": {"this_calculation": ["VASP, vdW-DF-cx single point, 13 runs (10 atoms): from 47 s (4×4×4 k-mesh, spin-polarised, light settings) to 3.2 min (448 k-points, spin-polarised) on 16 vCPUs, summing to 26 min.", "VASP, vdW-DF-cx single point, 12 runs (spin-polarised): from 88 s to 20 min (both of those: 20 atoms, 81 k-points, light settings) on 32 vCPUs, summing to 84 min.", "The learned potential PET-OMat, finite-difference Hessian to precondition DFT's relaxation, 3 runs: from 8 s (10 atoms) to 13 s (20 atoms) on 4 vCPUs (AMD EPYC), summing to 31 s.", "VASP, vdW-DF-cx relaxation, 2 runs (10 atoms, 6×6×6 k-mesh): 6.7 min (6 steps) and 10 min (spin-polarised, 4 steps) on 16 vCPUs.", "VASP, vdW-DF-cx relaxation (20 atoms, 96 k-points, spin-polarised, 5 steps): 20 min on 32 vCPUs (AMD EPYC).", "VASP, vdW-DF-cx single point with band energies (20 atoms, 256 k-points, bands at 118 k-points, spin-polarised): 18 min on 32 vCPUs (AMD EPYC).", "Together these used 76 vCPU-hours."]}}